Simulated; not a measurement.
{"series": "Hf0.5Zr0.5O2 with 4 La on cation sites and 2 anion vacancies, in a cell of 32 formula units, as a (111) film", "what_changes": "the strain", "about": "These values are gathered from the members' own records, and the series may have further members that aren't given here. A pair of members is compared in the methods that have both. The methods disagree on it if two put it in opposite orders, each by more than any stated margin, and it's otherwise too close to tell if one is within that margin. Signs are counted likewise. A percentage is null where the mean size is within the margin. Agreement between methods doesn't show that they're right.", "quantities": [{"quantity": "the monoclinic (P2₁/c) phase's energy over that of the polar phase in the film's named orientation, in meV per formula unit"}, {"quantity": "the tetragonal (P4₂/nmc) phase's energy over that of the polar phase in the film's named orientation, in meV per formula unit"}, {"quantity": "the best-oriented polar phase's energy over that of the polar phase in the film's named orientation, in meV per formula unit"}, {"quantity": "the polar phase's gap, in eV", "methods_and_checks": ["DFT, from structures that the learned potential PET-MAD proposed. Each semilocal functional has its own relaxations, and any other method is a single point on those of r²SCAN+rVV10. A film is a bulk cell, strained from its own composition's stress-free polar phase. The gap counts a defect's level. The nearest checks against measurements follow. The HSE06 gap, against a film of Hf0.5Zr0.5O2: 6% too high on 1 value (mark 10%). This met our marks."], "agreement": {"margin": 0.03, "all methods": {"on_each_pair's_order": {"agree": 1, "disagree": 0}}, "PBEsol against r²SCAN+rVV10": {"on_each_pair's_order": {"agree": 1, "disagree": 0}, "mean_difference": -0.52, "mean_absolute_difference_as_percent_of_the_mean_size": 12.2}, "LDA against r²SCAN+rVV10": {"on_each_pair's_order": {"agree": 1, "disagree": 0}, "mean_difference": -0.57, "mean_absolute_difference_as_percent_of_the_mean_size": 13.4}, "HSE06 against r²SCAN+rVV10": {"on_each_pair's_order": {"agree": 1, "disagree": 0}, "mean_difference": 1.11, "mean_absolute_difference_as_percent_of_the_mean_size": 26.2}}}, {"quantity": "the barrier to uniform reversal across the cation planes, in meV per formula unit"}, {"quantity": "the barrier on the lowest free path found, in meV per formula unit"}, {"quantity": "the polarisation that reverses across the cation planes, in μC/cm²", "methods_and_checks": ["DFT, from structures that the learned potential PET-MAD proposed. Each semilocal functional has its own relaxations, and any other method is a single point on those of r²SCAN+rVV10. A film is a bulk cell, strained from its own composition's stress-free polar phase. The nearest checks against measurements follow, for r²SCAN+rVV10. The polarisation by the tetragonal route, against spontaneous ones inferred from Y-doped HfO2 films: 12% off on 3 values (mark 20%). This met our marks. That polarisation, against √3 times the remanent one of (111) HfO2 films with Ce, Y or Zr: 2.1 times as large on 5 values (mark 20%); the changes are 46% off; 2 of 2 go the right way. This missed our marks. A remanent value counts only the part of a film that is polar and switches."]}]}